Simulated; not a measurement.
{"formula": "ThNi2Sn2", "space_group": "P4/nmm", "property": "Bader charges", "method": {"name": "r²SCAN, with Bader's analysis of the density", "program": "our DFT code", "known_error": "In our tests on over 100 crystals, our DFT code's and VASP's mean charges of an element differed by 0.01 e in the median, and by about 0.3 e at most, in perchlorates, where our DFT code's match a calculation with all the electrons."}, "notes": ["Sites are numbered by element in the order of the structure's list, and are given only where an element's atoms differ by 0.05 e or more.", "A Bader charge is not an oxidation state: in a salt it's usually smaller, and in an alloy it also counts how the atoms share the space.", "Our own script averages the atoms' charges, and gives any maximum of the density on a bond between two like atoms of a non-metal or metalloid to those atoms.", "Electrons between the atoms, as in an electride, count as an atom's unless the density has a maximum there.", "The values leave out spin–orbit coupling."], "values": {"mean_charges_e": {"Th": 1.75, "Ni": -0.68, "Sn": -0.19}, "charges_of_unlike_sites_e": {"Ni1": -0.63, "Ni2": -0.74, "Sn1": -0.08, "Sn2": -0.3}, "mean_basin_volumes_Å3": {"Th": 23.5, "Ni": 15.9, "Sn": 21.5}}, "structure": {"origin_choice": 2, "cell": {"a": 4.424, "c": 10.057}, "sites": [["Th", "2c", 0.25, 0.25, 0.2328], ["Ni", "2a", 0.75, 0.25, 0], ["Ni", "2c", 0.25, 0.25, 0.6271], ["Sn", "2b", 0.75, 0.25, 0.5], ["Sn", "2c", 0.25, 0.25, 0.8748]], "relaxed_in": "r²SCAN", "starting_structure": "a calculated one from the Materials Project"}, "ground_state": {"method": "r²SCAN", "program": "our DFT code", "energy_above_hull_meV_per_atom": 0, "magnetic_order": "none"}, "run_times": {"this_property": ["Our DFT code, r²SCAN single point with Bader charges (10 atoms, 432 k-points): 42 s on 4 vCPUs (AMD EPYC)."]}}